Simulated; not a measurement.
{"formula": "La9Ru4In5", "space_group": "I4/mmm", "property": "surface energy and work function", "of": {"face": "(0 0 1)", "termination": "4 La, with LaRu4In5 at 1.66 Å beneath it as cut"}, "method": {"name": "r²SCAN on a slab", "program": "dft", "known_error": "In our r²SCAN tests, work functions were 0.2 eV too low on average and up to 0.7 (37 faces of 16 crystals), and five elements' mean surface energies within 21% of measurement; compounds' are untested."}, "notes": ["The surface stress is rough: in our test on one face of a metal, it went from 0.8 to 1.9 N/m with the mesh and the thickness.", "The cut breaks 15.2 La–In (3.53 to 4.18 Å), 13.5 La–La (3.51 to 3.94 Å) and 6.8 La–Ru (2.63 Å) bonds per nm², for the two new faces together.", "The slab is bare and stoichiometric. A learned potential (PET-OMat) chose its cut and starting positions, from which r²SCAN relaxed it. A reconstruction may have been missed, and no other thickness was tried."], "values": {"surface_energy_J_per_m2": 0.86, "work_function_eV": 2.26, "tensile_surface_stress_averaged_over_directions_N_per_m": 1.8, "outer_atoms_move_out_from_slab_middle_A": {"La": -0.21}}, "structure": {"cell": {"a": 10.884, "c": 8.368}, "sites": [["La", "2a", 0, 0, 0], ["La", "16n", 0, 0.2788, 0.3011], ["Ru", "8i", 0.3484, 0, 0], ["In", "2b", 0, 0, 0.5], ["In", "8h", 0.2196, 0.2196, 0]], "relaxed_in": "r²SCAN", "starting_structure": "a calculated one from the Open Quantum Materials Database", "slab": {"atoms": 54, "thickness_A": 12.6, "surface_cell": {"a": 10.88, "b": 10.88, "gamma": 90.0}}}, "ground_state": {"method": "r²SCAN", "program": "dft", "energy_above_hull_meV_per_atom": 0, "magnetic_order": "none"}, "run_times": {"this_property": ["The learned potential PET-OMat, first guess at the structure, which DFT may not use (18 atoms): 11 s on 4 vCPUs (AMD EPYC).", "The learned potential PET-OMat, screening and relaxations of candidate slabs, 3 runs (at most 112 atoms): from 80 s (1 face) to 5.7 min (12 faces) on 16 vCPUs (AMD EPYC), summing to 8.9 min.", "r²SCAN relaxation in a fixed cell, 5 runs (cell with vacuum): from 64 s (54 atoms, 16 k-points, 5 steps) to 2.8 min (36 atoms, 25 k-points, 8 steps) on 16 vCPUs (AMD EPYC), summing to 9.2 min.", "r²SCAN single point, 8 runs: from 44 s (54 atoms, 25 k-points, cell with vacuum) to 2.1 min (18 atoms, 400 k-points) on 16 vCPUs (AMD EPYC), summing to 10 min.", "Together these used 7.6 vCPU-hours.", "These runs were for 5 cuts of its faces together."]}}